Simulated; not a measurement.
{"formula": "Ca4LaO(BO3)3", "space_group": "Cm", "property": "the elastic constants, and the bulk, shear and Young's moduli", "method": {"name": "small strains, starting from the crystal as relaxed in revTPSS", "program": "VASP 6.6.1", "run_in": "revTPSS", "as_run": ["VASP strained the relaxed crystal, in revTPSS."], "in_general": "The cell is strained slightly along each independent direction, its atoms are relaxed, and the elastic constants are read from the stresses, in the ground state's own method and magnetic order. The moduli are Hill's means for a dense polycrystal at 0 K. They say how a perfect crystal gives at first, and nothing of when it yields or breaks. Our DFT code, VASP or ABINIT gives the forces and stresses, and our own scripts fit the constants to them. Outside our DFT code they also relax the atoms, and they correct VASP's stress for its cutoff."}, "notes": ["VASP strained the relaxed crystal, in revTPSS."], "structure": {"cell": {"a": 8.166, "b": 16.066, "c": 3.641, "beta": 101.56}, "sites": [["Ca", "4b", 0, 0.1142, 0], ["Ca", "4b", 0.1281, 0.3183, 0.3375], ["La", "2a", 0.353, 0, 0.6649], ["B", "2a", 0.7403, 0, 0.376], ["B", "4b", 0.3132, 0.1954, 0.758], ["O", "2a", 0.1742, 0, 0.0817], ["O", "2a", 0.5669, 0, 0.28], ["O", "4b", 0.1599, 0.1682, 0.5596], ["O", "4b", 0.3227, 0.2703, 0.9475], ["O", "4b", 0.3255, 0.425, 0.4236], ["O", "4b", 0.4562, 0.1482, 0.7614]], "relaxed_in": "revTPSS", "starting_structure": "a measured one from the Crystallography Open Database"}, "values": {"bulk_modulus_in_GPa": 96, "shear_modulus_in_GPa": 39, "Young's_modulus_in_GPa": 103}, "notes_on_the_results": {"notes": ["Elastic constants in GPa (atoms relaxed under strains of about 1%, x along a and y in the plane of a and b): C₁₁ = 150, C₁₂ = 64.0, C₁₃ = 78.6, C₂₂ = 154, C₂₃ = 62.6, C₃₃ = 151, C₄₄ = 32.0, C₅₅ = 38.3, C₆₆ = 44.8, C₁₅ = −2.8, C₂₅ = 0.8, C₃₅ = 5.2, C₄₆ = 5.9.", "A polycrystal, by Hill's mean: bulk modulus 96.1 GPa, shear modulus 39.0 GPa, Young's modulus 103 GPa, Poisson's ratio 0.32."]}, "run_times": {"this_calculation": ["The learned potential PET-OMat, finite-difference Hessian to precondition DFT's relaxation, 9 runs (18 atoms): 9 to 17 s each on 4 vCPUs (AMD EPYC), summing to 2.1 min.", "VASP, revTPSS relaxation in a fixed cell for the elastic constants, 9 runs (18 atoms, 81 k-points): from 5.4 min (3 steps) to 22 min (6 steps) on 16 vCPUs, summing to 94 min.", "Together these used 25 vCPU-hours."]}}